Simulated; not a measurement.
{"property": "core-level binding energies and their shifts (XPS)", "surface": "Si(100)-(2×1), with one H on each dimer atom", "species": "AcOH (acetic acid), after a reaction on the surface. 1 of its O is bonded to 1 Si of the surface; 1 of its C is bonded to 1 Si of the surface. It has gone into one of the slab's bonds. Within the slab 1 Si–Si bond opened.", "structure_from": "r²SCAN+rVV10 in our DFT code relaxed it, after a search with a learned potential. That search was for the whole adsorbate and met this product on the way, so other products may lie lower, and the barrier to it wasn't calculated. In that functional it lies at -0.67 eV from the clean slab and the free adsorbate.", "series": ["Core levels of the products of the adsorption of the carboxylic acids, RCOOH, on Si(100)-(2×1), with one H on each dimer atom, changing the group R", "Core levels of the products of the adsorption of AcOH on H-ended (100) faces, changing the semiconductor", "Core levels of the products of the adsorption of AcOH on H-ended Si, changing the face", "Core levels of the products of the adsorption of AcOH on the metals, nitrides and oxides that meet in selective deposition, changing the surface", "Core levels of the products of the adsorption of AcOH on Si(100), changing how the surface is ended"], "slab": "The slab was cut from the bulk crystal, with 7 atomic layers and an H-capped back. The lowest 2 layers and their H are held. Here its cell has 56 Si, 28 H, 2 C and 2 O in all, on 1.18 nm², which makes 0.85 of the added species per nm². This is the flat monohydride, whereas a wafer that was last cleaned in HF is rougher and richer in H.", "definition": "A binding energy is the energy that takes one electron out of that atom's core shell, with the other electrons relaxed and the nuclei held, as in the main line of an X-ray photoelectron spectrum (XPS). It counts from the clean face's vacuum level, with the substrate's own lines held where they are on the clean face, as spectra are aligned in practice. A measured spectrum counts from the sample's Fermi level, and so lies several eV lower, so it's the distances between the lines here, the substrate's included, that compare with one. A shift is this line less the other, so that a positive one is a higher binding energy. Its initial-state part is the change in the depth of the shell's Kohn–Sham level without a hole, and its final-state part is the rest, which is negative where the hole is better screened. Satellites, multiplets and vibrations are left out.", "method": "Plane-wave PAW DFT in VASP 6.6.1, in r²SCAN, HSE06 and PBEsol, all on that one structure, with a cutoff of 450 eV, real-space projectors, Gaussian smearing of 0.05 eV, a shifted 2×2 mesh, and the Coulomb kernel cut off across the vacuum. The PAW files are Si_GW, H, C and O. Each energy is the difference of two self-consistent total energies, with and without the hole (ΔSCF). The hole is spherical and has no spin, and the rest of the core is frozen. The runs have no spin. The electron leaves the slab. Our own classical correction turns the thin slab, with a hole in every cell, into a thick solid with one hole. It treats the hole as a charge in a layered dielectric (after Komsa and Pasquarello, Phys. Rev. Lett. 110, 095505, 2013), whose permittivity is the slab's own answer to a field in r²SCAN. With a hole the bands' fillings are held, with few or no empty bands, so VASP's warnings of too few bands and of their order are expected. The energy is minimised until a step gains under 3 meV, or for at most 16 steps (twice, if those still gain over 30), in PBEsol from the ground state's orbitals, and then in each other functional from the last one's. That aims at the state which grows out of the ground state, though where the hole pulls an empty level down, electrons can drift into it. HSE06 took one point of that mesh, plus r²SCAN's change from there to the whole mesh. Charges are Bader's, from critic2, and count the hole's own. They're only a rough guide to a shift, since a hole makes its atom's basin swell, and the border between two atoms of one element moves easily. So a species' gain of Bader electrons overstates what the hole draws from the slab, most of all where its atom is bonded to the surface. A bond here is a distance within about 0.4 Å of the sum of two covalent radii.", "scale": "The calculation gives only differences, so each functional is made to match one measured line of each element, which no shift depends on: O 1s at 539.9 eV in H2O gas (as given by Ozaki et al., 2016); C 1s at 290.84 eV in CH4 gas (as given by Wang and Chong, 2025); Si 2p3/2 at 107.1 eV in SiH4 gas (our estimate from the 107.3 eV that Ozaki et al., 2016 give for Si 2p, which we take for the doublet's centre).", "known_errors": "Our lab check was on bare and ended faces of Si, Ge, diamond and SiC, small organic molecules on Si and Ge, and bare III–V faces. r²SCAN missed 31 measured shifts between two lines of one element in one sample by 0.12 eV on average, or 25% of their mean size (HSE06 by 0.12 eV and PBEsol by 0.14 eV), and by 0.6 at most, and had the right sign in 24 of the 25 of 0.2 eV or more. It missed 6 distances between lines of unlike elements by 0.17 eV on average, or 0.06% (HSE06 by 0.16 eV and PBEsol by 0.24 eV), and by 0.3 at most. In a change of those from one species or surface to another it missed by 0.23 eV, or 25% of the changes' mean size. That met our own marks. On the molecules by which we chose the PAW files, r²SCAN's shifts differed on average from those of all-electron PySCF, whose whole core relaxes, by 0.03 eV for O (2%; 8 molecules; 0.05 eV in the final-state part alone), 0.05 eV for C (1%; 10 molecules; 0.03 eV in the final-state part alone) and 0.18 eV for Si (7%; 6 molecules; 0.11 eV in the final-state part alone). In tests on a few insulators and semiconductors, a line moved by 0.03 eV on average and 0.16 at most with the holes twice as far apart, at the same coverage (21 holes, in PBEsol); by 0.03 eV on average and 0.10 at most with a thicker slab (9 holes, in PBEsol); by 0.01 eV on average and 0.08 at most with a finer k-mesh (15 holes, in PBEsol); by 0.03 eV on average and 0.13 at most with a cutoff of 600 eV and exact projectors (9 holes, in r²SCAN). No shift of a surface species from a free molecule was checked against measurements, and such a one also has the error of the face's vacuum level. The lines are for this coverage, and include the field of the species in the other cells. In three PBEsol tests outside metals, a quarter of the coverage moved a line by 0.14 to 0.37 eV, or 14 to 27% of the species' change to the vacuum level. A line also depends on its structure: bonds 0.02 Å shorter moved one molecule's Hf 4f by 0.22 eV.", "substrate": {"about": "Its own lines are of a hole on one atom near the clean slab's middle, which is only 4 Å under its outermost atoms, moved by their initial-state shifts to the mean of that element's atoms there.", "binding_energy_eV": {"Si 2p3/2": {"r²SCAN": 103.85, "HSE06": 103.91, "PBEsol": 103.99}}, "standard_deviation_of_those_atoms'_levels_in_r²SCAN_eV": {"Si": 0.17}, "electronic_permittivity_in_the_slab's_middle_in_r²SCAN": 11.3, "change_of_the_vacuum_level_from_the_clean_face's_in_r²SCAN_eV": -0.42}, "lines": [{"line": "O 1s", "atom": "O1", "which_is": "O in C2H4O2, bonded to C, and to Si of the surface", "atoms_like_it_with_itself": 1, "bond_lengths_ang": {"C": [1.41], "surface Si": [1.66]}, "height_over_the_clean_face's_outermost_heavy_atom_ang": 1.2, "binding_energy_eV": {"r²SCAN": 536.41, "HSE06": 536.35, "PBEsol": 536.48}, "shifts": [{"from": "free AcOH's O bonded to C", "eV": {"HSE06": -1.85}, "initial-state_part_in_r²SCAN_eV": 0.83, "final-state_part_in_r²SCAN_eV": -2.61}], "in_r²SCAN": {"bader_charge_without_and_with_the_hole_e": [-1.41, -0.82], "species'_gain_of_bader_electrons_with_the_hole": 0.3, "correction_for_the_hole's_images_already_included_eV": 2.58}}, {"line": "C 1s", "atom": "C2", "which_is": "C in C2H4O2, bonded to 2 O and C, and to Si of the surface", "atoms_like_it_with_itself": 1, "bond_lengths_ang": {"O": [1.41, 1.42], "C": [1.52], "surface Si": [1.96]}, "height_over_the_clean_face's_outermost_heavy_atom_ang": 1.6, "binding_energy_eV": {"r²SCAN": 291.98, "HSE06": 292.06, "PBEsol": 292.0}, "shifts": [{"from": "free AcOH's C bonded to 2 O and C", "eV": {"r²SCAN": -3.28, "HSE06": -3.42, "PBEsol": -3.16}, "initial-state_part_in_r²SCAN_eV": -0.24, "final-state_part_in_r²SCAN_eV": -3.04}], "in_r²SCAN": {"bader_charge_without_and_with_the_hole_e": [0.49, -0.25], "species'_gain_of_bader_electrons_with_the_hole": 0.36, "correction_for_the_hole's_images_already_included_eV": 2.66}}, {"line": "O 1s", "atom": "O3", "which_is": "O in C2H4O2, bonded to H and C", "atoms_like_it_with_itself": 1, "bond_lengths_ang": {"H": [0.97], "C": [1.42]}, "height_over_the_clean_face's_outermost_heavy_atom_ang": 1.8, "binding_energy_eV": {"r²SCAN": 537.61, "HSE06": 537.57, "PBEsol": 537.62}, "shifts": [{"from": "free AcOH's O bonded to H and C", "eV": {"r²SCAN": -2.53, "HSE06": -2.58, "PBEsol": -2.52}, "initial-state_part_in_r²SCAN_eV": -0.37, "final-state_part_in_r²SCAN_eV": -2.16}], "in_r²SCAN": {"bader_charge_without_and_with_the_hole_e": [-1.2, -0.73], "species'_gain_of_bader_electrons_with_the_hole": 0.24, "correction_for_the_hole's_images_already_included_eV": 2.73}}, {"line": "C 1s", "atom": "C4", "which_is": "C in C2H4O2, bonded to 3 H and C", "atoms_like_it_with_itself": 1, "bond_lengths_ang": {"H": [1.09, 1.09, 1.1], "C": [1.52]}, "height_over_the_clean_face's_outermost_heavy_atom_ang": 2.8, "binding_energy_eV": {"r²SCAN": 289.7, "HSE06": 289.69, "PBEsol": 289.69}, "shifts": [{"from": "free AcOH's C bonded to 3 H and C", "eV": {"r²SCAN": -1.88, "HSE06": -1.92, "PBEsol": -1.87}, "initial-state_part_in_r²SCAN_eV": -0.02, "final-state_part_in_r²SCAN_eV": -1.86}], "in_r²SCAN": {"bader_charge_without_and_with_the_hole_e": [0.0, -1.09], "species'_gain_of_bader_electrons_with_the_hole": 0.22, "correction_for_the_hole's_images_already_included_eV": 2.95}}, {"line": "Si 2p3/2", "atom": "Si5", "which_is": "surface Si bonded to H and 2 Si, and to O of the species", "atoms_like_it_with_itself": 1, "bond_lengths_ang": {"H": [1.49], "Si": [2.34, 2.37], "species O": [1.66]}, "height_over_the_clean_face's_outermost_heavy_atom_ang": 0.1, "binding_energy_eV": {"r²SCAN": 105.0, "HSE06": 105.05, "PBEsol": 105.0}, "shifts": [{"from": "the substrate's own line", "eV": {"r²SCAN": 1.15, "HSE06": 1.13, "PBEsol": 1.01}, "initial-state_part_in_r²SCAN_eV": 0.52, "final-state_part_in_r²SCAN_eV": 0.63}], "in_r²SCAN": {"bader_charge_without_and_with_the_hole_e": [1.52, 0.47], "correction_for_the_hole's_images_already_included_eV": 2.39}}, {"line": "Si 2p3/2", "atom": "Si6", "which_is": "surface Si bonded to H and 2 Si, and to C of the species", "atoms_like_it_with_itself": 1, "bond_lengths_ang": {"H": [1.5], "Si": [2.34, 2.36], "species C": [1.96]}, "height_over_the_clean_face's_outermost_heavy_atom_ang": 0.1, "binding_energy_eV": {"r²SCAN": 104.32, "HSE06": 104.37, "PBEsol": 104.37}, "shifts": [{"from": "the substrate's own line", "eV": {"r²SCAN": 0.47, "HSE06": 0.46, "PBEsol": 0.38}, "initial-state_part_in_r²SCAN_eV": 0.01, "final-state_part_in_r²SCAN_eV": 0.46}], "in_r²SCAN": {"bader_charge_without_and_with_the_hole_e": [1.25, -0.05], "correction_for_the_hole's_images_already_included_eV": 2.41}}], "agreement_of_the_functionals": {"shifts_whose_sign_they_agree_on": 6, "shifts_whose_sign_they_disagree_on": 0, "their_mean_span": "0.11 eV, or 6% of the shifts' mean size"}, "clean_face's_top_atoms'_binding_energies_in_r²SCAN_eV": ["Si bonded to H and 3 Si, 0.0 Å deep: 104.12", "Si bonded to 4 Si, 1.2 Å deep: 103.87"], "structure": {"about": "In Å, with z along the outward normal. The atoms with lines are numbered, and the rest of the species and the slab's nearest atoms follow.", "cell_ang": [[10.872, 0.0, 0.0], [0.0, 10.872, 0.0], [0.0, 0.0, 23.0]], "atoms": ["O1 0.00 0.00 0.00", "C2 -1.28 0.51 0.31", "O3 -2.17 -0.57 0.59", "C4 -1.09 1.38 1.54", "Si5 0.60 -1.07 -1.12", "Si6 -2.15 1.52 -1.12", "H -2.05 1.76 1.89", "H -0.43 2.22 1.32", "H -0.62 0.79 2.33", "H -1.89 -0.98 1.42", "H 1.46 -2.01 -0.35", "H -3.08 2.45 -0.41", "Si -3.47 0.13 -2.47", "Si 1.95 0.24 -2.51", "Si -0.72 2.85 -2.43", "Si -0.84 -2.43 -2.41", "H 0.76 4.14 0.16", "H -4.83 -1.31 0.14", "H -2.31 -3.74 0.18", "Si -4.38 -1.67 -1.24", "Si -2.66 -3.35 -1.22", "Si 1.11 3.75 -1.24"]}, "run_times": ["the ground state of a slab in VASP, in PBEsol and then r²SCAN, with its answer to a field (88 atoms): 280 s on 16 vCPUs (AMD EPYC).", "the ground state of a slab in VASP, in PBEsol and then r²SCAN and then HSE06 (88 atoms): 526 s on 16 vCPUs (AMD EPYC).", "a core hole of a slab in VASP, in PBEsol and then r²SCAN, 6 runs (88 atoms): 204 to 312 s each on 16 vCPUs (AMD EPYC, Intel Xeon).", "a core hole of a slab in VASP, in PBEsol and then r²SCAN and then HSE06, 6 runs (88 atoms): 265 to 395 s each on 16 vCPUs (AMD EPYC, Intel Xeon)."]}